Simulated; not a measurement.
{"formula": "CeRh3", "space_group": "Pm-3m", "property": "relaxed structure and ground state", "method": {"name": "revPBE", "program": "dft", "in_general": "The crystal is relaxed with density functional theory in a plane-wave PAW code, using revPBE, a GGA functional, with spin. DFT starts from a learned potential's guess (PET-MAD or PET-OMat) where that lies near the starting structure, and from the starting structure too where the guess goes far. A few collinear magnetic orders are tried wherever a moment survives, and the relaxation keeps the starting symmetry unless such an order lowers it. All this is at 0 K, for perfectly ordered crystals, without zero-point energy, spin–orbit coupling, a Hubbard U or long-range dispersion forces."}, "notes": ["Ce's 4f electrons are in the valence. Functionals often place such levels poorly, and we haven't tested revPBE on them."], "structure": {"cell": {"a": 4.08}, "sites": [["Ce", "1a", 0, 0, 0], ["Rh", "3c", 0, 0.5, 0.5]], "relaxed_in": "revPBE", "starting_structure": "a measured one from the Crystallography Open Database", "before_relaxation": {"space_group": "Pm-3m", "cell": {"a": 4.023}, "sites": [["Ce", "1a", 0, 0, 0], ["Rh", "3c", 0, 0.5, 0.5]]}}, "values": {"volume_Å3_per_atom": 16.98, "density_g_per_cm3": 10.97, "formation_energy_eV_per_atom": -0.619, "band_gap_eV": 0.0, "magnetic_order": "none"}, "measured": ["Measured at an unlisted temperature: a = 4.023 Å (Harris et al., Journal of the Less-Common Metals 29, 299, 1972; COD 1524497). The relaxed volume is 4.3% larger."], "notes_on_the_results": {"notes": ["Relaxed CeRh₃: space group Pm-3m, 4 atoms in the primitive cell, 16.98 Å³ per atom, 10.97 g/cm³", "Neighbours: Ce has 12 Rh at 2.89 Å [cuboctahedron]. Rh has 4 Ce at 2.89 Å and 8 Rh at 2.89 Å [cuboctahedron].", "Formation energy: −0.619 eV per atom, from fcc Ce (space group Fm-3m) and fcc Rh (space group Fm-3m).", "Magnetism: no moments. No lower state came from starting with parallel or opposed spins.", "Band gap (revPBE): none, so it is a metal. The density of states at the Fermi level, averaged over about 0.1 eV, is 0.87 per eV per atom."]}, "run_times": {"this_calculation": ["revPBE single point, 9 runs: from 3 s (4 atoms, 500 k-points, light settings) to 51 s (8 atoms, 216 k-points, spin-polarised, light settings) on 4 vCPUs (Intel Xeon), summing to 3.2 min.", "revPBE relaxation, 2 runs (4 atoms): 20 s (9×9×9 k-mesh, 6 steps) and 23 s (3,456 k-points, 2 steps) on 4 vCPUs (Intel Xeon).", "revPBE single point with band energies (4 atoms, 686 k-points, bands at 140 k-points): 10 s on 4 vCPUs (Intel Xeon).", "Together these used 16 vCPU-minutes."]}}